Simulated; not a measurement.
{"formula": "Sr(BrO3)2·H2O", "space_group": "C2/c", "property": "large polarons", "method": {"name": "r²SCAN, by Fröhlich's model and Feynman's solution of it, from the band masses, the Born charges and the vibrations at Γ", "program": "dft", "known_error": "In our tests on six simple semiconductors and halides, the electrons' coupling lay within 20% of the value that follows from measurements in five (listed by Devreese, arXiv:cond-mat/0004497) and was half of it in CuCl (whose measured phonon we took from memory), and holes, edges of d or f bands and compounds of Pb, Bi or Po weren't tested."}, "notes": ["Spin–orbit coupling is left out. Where an edge is made of the levels of Br, other than s levels, it can change that carrier's mass severalfold, and the other values change with the mass.", "Masses are in electron masses, at the polar phonons' energy from each band edge, and α is the Fröhlich coupling. The model leaves out short-range forces, which can trap a carrier whatever its α.", "Here k is in the reciprocal vectors of the cell that is given.", "The remaining notes are on the crystal's structure and ground state.", "The gap in r²SCAN is typically 20 to 30% too narrow, by our tests."], "caution": "Some of these results are doubtful; see the notes after them.", "values": {"electron_frohlich_coupling": 5.81, "electron_polaron_binding_meV": null, "electron_polaron_mass_m_e": null, "hole_frohlich_coupling": null, "hole_polaron_binding_meV": null, "hole_polaron_mass_m_e": null, "mean_longitudinal_polar_phonon_meV": 35}, "structure": {"cell": {"a": 12.748, "b": 7.612, "c": 8.877, "beta": 132.76}, "sites": [["Sr", "4e", 0, 0.1512, 0.25], ["H", "8f", 0.0331, 0.2511, 0.8645], ["Br", "8f", 0.1931, 0.4748, 0.6978], ["O", "4e", 0, 0.8224, 0.25], ["O", "8f", 0.0953, 0.3407, 0.1051], ["O", "8f", 0.1415, 0.0456, 0.6217], ["O", "8f", 0.1893, 0.4121, 0.5143]], "relaxed_in": "r²SCAN", "starting_structure": "a calculated one from the Materials Project"}, "ground_state": {"method": "r²SCAN", "program": "dft", "energy_above_hull_meV_per_atom": 89, "magnetic_order": "none"}, "notes_on_the_results": {"notes": ["ε∞ is 2.92 and ε₀ is 8.77, and 1/ε∞ − 1/ε₀, as a mean over directions, is 0.223. The longitudinal polar modes that screen most lie between 14 and 105 meV. One mean stands for them only roughly.", "Electrons, at the zone-boundary point k = (0.5, 0.5, 0): the conductivity mass is 1.2, and α uses ⟨√m⟩² = 1.5. Summed over the polar modes, α is 5.81, and with a mean phonon of 34 meV the length √(ħ/2mω) is 8.7 Å. The polaron is bound by 223 meV, and its mass is 18. With the band's anisotropy, the coupling is taken to add to the polaron's mass as α = 7.11 would in a round band. By direction and band, the masses run from about 0.70 to 9.2 or more, so one mass stands for them only roughly. The polaron's binding and mass count as no value, since so strongly coupled a carrier may well trap itself and hop, which a large polaron's model doesn't describe.", "Holes, at a point near k = (0, 0.6, 0): the conductivity mass is 5.0, and α uses ⟨√m⟩² = 5.7. Summed over the polar modes, α is 11.24, and with a mean phonon of 35 meV the length √(ħ/2mω) is 4.4 Å. The polaron is bound by 570 meV, and its mass is 2400. With the band's anisotropy, the coupling is taken to add to the polaron's mass as α = 13.45 would in a round band. By direction and band, the masses run from about 2.6 to 11 or more, so one mass stands for them only roughly. The polaron's binding and mass are unsure, since so strongly coupled a carrier may well trap itself and hop, which a large polaron's model doesn't describe. None of these numbers for the holes counts as a value, since in r²SCAN another valley at a point near k = (0.85, 0, −0.48), or a flat stretch of the band, lies within 0.05 eV of their edge, and the model leaves that out.", "The lowest vibration at Γ, at 19 cm⁻¹, is too near zero to tell whether the crystal would distort."]}, "run_times": {"this_property": ["r²SCAN DFPT Γ-point phonons, permittivity and Born charges with their ground state (24 atoms, 3×3×3 k-mesh, further k-points of its own for the field's response): 44 s on 16 vCPUs (Intel Xeon).", "r²SCAN single point with band energies, 4 runs (24 atoms, 3×3×3 k-mesh): from 5 s (bands at 30 k-points) to 16 s (bands at 189 k-points) on 16 vCPUs, summing to 36 s.", "r²SCAN single point with band energies, 2 runs (24 atoms, 3×3×3 k-mesh): 7 s (bands at 1 k-point) and 10 s (bands at 16 k-points) on 4 vCPUs (AMD EPYC).", "Together these used 22 vCPU-minutes."]}}